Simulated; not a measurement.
{"formula": "ScRuPtSn", "space_group": "I-4m2", "property": "relaxed structure and formation energy", "method": {"name": "r²SCAN", "program": "our DFT code", "known_error": "On alloys and other crystals with few anions or none in our tests, it missed measured formation enthalpies by 0.05 eV per atom and volumes by 1.5% on average. Its competing phases and elements may have used any of our builds. Put on one zero, their energies agreed within 0.13 meV per atom in nine of ten, but about one magnetic run in fifty ended in another state."}, "notes": ["A learned potential took the relaxation's first steps, and DFT finished it. No distortion of lower symmetry was looked for, except any that an order of spins or orbitals brings, so the crystal may be unstable against one.", "The values with spin–orbit coupling rest on a further run, with no atom moved. All the others leave it out. In our tests on six compounds, our DFT code and VASP differed by 0.01 eV per atom on average in the coupling's effect on the formation energy.", "The hull is built from a list of measured and predicted phases of these elements, in the same method. Most of those were relaxed by a learned potential and then loosely by DFT, which in a few left the potential's cell as it was.", "In our tests the cohesive energies of 22 transition metals missed by 0.4 eV per atom on average, and a compound carries its elements' errors in proportion.", "The states at the Fermi level are averaged over about 0.1 eV.", "The formation energy is relative to hcp Sc (ferromagnetic in r²SCAN, unlike the real metal; the moments lower that metal by about 40 meV per Sc atom), hcp Ru, fcc Pt and grey Sn.", "Our list of phases has no other structure of this formula, so none was compared.", "r²SCAN puts grey tin, the reference for Sn, about 0.1 eV per atom too far below white tin, the metal (against the real difference in Mehl et al., arXiv:2010.07168). So a metal's formation energy can be about 0.1 eV too high for each Sn atom, as our fit to measured intermetallics also finds, with a wide scatter. That changes its energy above the hull only where elemental Sn is a competing phase."], "values": {"formation_energy_eV_per_atom": -0.756, "energy_above_hull_meV_per_atom": 75, "cohesive_energy_eV_per_atom": 5.57, "band_gap_eV": 0.0, "states_at_fermi_level_per_eV_per_atom": 0.25, "unenhanced_sommerfeld_coefficient_mJ_per_K2_per_mol_of_atoms": 0.58, "density_g_per_cm3": 11.39, "volume_Å3_per_atom": 16.76, "magnetic_order": "none", "formation_energy_with_spin_orbit_eV_per_atom": -0.739, "band_gap_with_spin_orbit_eV": 0.0, "states_at_fermi_level_with_spin_orbit_per_eV_per_atom": 0.25, "dimensions_of_bonding": 3, "is_polar": false, "nearest_neighbours_Å": {"Ru–Sn": 2.81, "Sc–Pt": 2.81, "Sc–Ru": 2.81}, "neighbours": {"Sc": "4 Ru at 2.81 Å, 4 Pt at 2.81 Å and 4 Sn at 3.05 Å [cuboctahedron]", "Ru": "4 Sc at 2.81 Å, 4 Sn at 2.81 Å and 4 Pt at 3.05 Å [cuboctahedron]", "Pt": "4 Sc at 2.81 Å, 4 Sn at 2.81 Å and 4 Ru at 3.05 Å [cuboctahedron]", "Sn": "4 Ru at 2.81 Å, 4 Pt at 2.81 Å and 4 Sc at 3.05 Å [cuboctahedron]"}, "lowest_mixture_of_other_formulas": [{"formula": "ScPtSn", "space_group": "F-43m", "share_of_atoms": 0.75, "formation_energy_eV_per_atom": -1.107, "structure_is_from": "OQMD"}, {"formula": "Ru", "share_of_atoms": 0.25}], "energy_above_that_mixture_meV_per_atom": 75}, "structure": {"cell": {"a": 4.318, "c": 7.19}, "sites": [["Sc", "2a", 0, 0, 0], ["Ru", "2c", 0, 0.5, 0.25], ["Pt", "2d", 0, 0.5, 0.75], ["Sn", "2b", 0, 0, 0.5]], "relaxed_in": "r²SCAN", "before_relaxation": {"source": "a calculated one from the Alexandria database", "space_group": "I-4m2", "cell": {"a": 4.337, "c": 7.271}, "sites": [["Sc", "2a", 0, 0, 0], ["Ru", "2c", 0, 0.5, 0.25], ["Pt", "2d", 0, 0.5, 0.75], ["Sn", "2b", 0, 0, 0.5]]}}, "notes_on_the_results": {"notes": ["The ScPtSn in the mixture lies 28 meV per atom below a measured form, which is in space group P-62c (COD 7222598).", "No lower state came from starting with parallel spins."]}, "run_times": {"relaxation_and_ground_state": ["The learned potential PET-MAD, first guess at the structure, which DFT may not use (4 atoms): 13 s on 4 vCPUs (AMD EPYC).", "Our DFT code, r²SCAN single point, 4 runs (4 atoms): from 9 s (8×8×8 k-mesh, light settings) to 24 s (8×8×8 k-mesh, spin-polarised, light settings) on 4 vCPUs (Intel Xeon), summing to 59 s.", "Our DFT code, r²SCAN relaxation (4 atoms, 600 k-points, 4 steps): 17 s on 4 vCPUs (Intel Xeon).", "Our DFT code, r²SCAN relaxation (4 atoms, 3,456 k-points, 4 steps): 10 s on 16 vCPUs (AMD EPYC).", "Our DFT code, r²SCAN single point with band energies (4 atoms, 9×9×9 k-mesh, bands at 307 k-points): 37 s on 4 vCPUs (Intel Xeon).", "Our DFT code, r²SCAN single point with density of states (4 atoms, 2,025 k-points): 26 s on 4 vCPUs (Intel Xeon).", "Our DFT code, r²SCAN+SOC single point with density of states (4 atoms, 2,025 k-points): 22 s on 16 vCPUs (Intel Xeon).", "Together these used 19 vCPU-minutes."]}}